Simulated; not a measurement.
{"conductor": "RuAl (CsCl type)", "fault": "a fault with a vector of about [0.61 -0.59 0.55], which began as the antiphase boundary on (2 3 1), with the vector 1/2[1 -1 1]", "series": ["Planar faults in RuAl (CsCl type)", "The antiphase boundary on (2 3 1), with the vector 1/2[1 -1 1], in CsCl type conductors"], "method_of_the_energies": "Plane-wave PAW DFT in our DFT code, at 0 K, without vibrations or spin–orbit coupling. The periodic cell has 92 atoms, and two faults about 18 Å apart, which an inversion makes alike. r²SCAN relaxed its atoms (to 0.015 eV/Å, on a coarser mesh, and without the program's test for saddles) and its third vector. The energies are single points on a mesh of 372 k-points in the whole zone, in 2 layers along the normal, with a Gaussian smearing of 0.15 eV extrapolated to none, and with the search for lower electronic states on. Those in PBEsol and RPBE are on r²SCAN's structures, scaled evenly to each method's own bulk volume. The plane waves fade out smoothly around 450 eV in r²SCAN, 450 eV in PBEsol and 450 eV in RPBE. The fault's energy is the excess over the perfect crystal, on the same k-points in the plane, so that much of their error cancels.", "method_of_the_resistance": "Landauer transmission at zero bias between two semi-infinite perfect crystals, from plane-wave PAW DFT in our DFT code, in r²SCAN, PBEsol and LAK (the meta-GGA of Lebeda, Aschebrock and Kümmel), all on one structure. The junction's potential comes from a slab of 124 atoms, with about 15 Å or more of each crystal, k-points that span 38 Å or more, a Gaussian smearing of 0.1 eV and no search for lower electronic states. The program then solved that slab again with Fermi–Dirac occupations at 300 K, on k-points that it chose for an error of 2% in the resistance (192 inequivalent ones in r²SCAN, where the table of runs counts the first run's). Each crystal's potential comes from a bulk run of its own. The plane waves fade out smoothly around 450 eV in r²SCAN, 360 eV in PBEsol and 570 eV in LAK. The conductance per area, G, is averaged over the electrons' energies at 300 K, with the atoms at rest, and is summed over 247 inequivalent k-points in r²SCAN, which the program refined. With G₁ and G₂ the perfect crystals' ballistic conductances, the specific resistance is 1/G − (1/G₁ + 1/G₂)/2, a formula that takes the arriving electrons' directions to be randomised. 1 fΩ m² is 10⁻¹⁵ Ω m². The junction is one fault of the periodic cell, cut midway to the next on each side, and not relaxed again.", "structure_found_by": "The crystal above a plane was moved by the vector. r²SCAN relaxed that from a shaken start, in its smallest repeat. So it's the sharp fault, with no search for a wider or rebuilt one.", "tests": "For four faults in Cu, Ru and NiAl, a cell about 1.5 times as long, on finer meshes, changed the energy by under 1% and the resistance by under 3%. On 15 ordered grain boundaries in 11 conductors, 25 Å of each crystal in the slab changed the resistance by at most 0.5%. As a second code, SIESTA with TBtrans repeated 21 of our smaller general boundaries and faults in PBEsol, on the same structures and by the same formula. Of those, 9 had guests, and all were drawn at random. Our DFT code's whole resistance differed from SIESTA's by a median 0.9%, and by at most 19%.", "lab_check": "We found no usable measurement of the resistance of a boundary or fault in such a compound. On elemental metals' clean boundaries this method missed its lab check, as in earlier studies, since real polycrystals resisted up to several times as much. These energies haven't been compared with measurements.", "geometry": {"r²SCAN_lattice_constants_A": [2.983, 2.983, 2.983], "further_slide_as_it_relaxed_A": 0.5}, "doubts": ["Some of these results are doubtful; see the notes after them."], "energy_J_m2": {"r²SCAN": 0.856, "PBEsol": 0.843, "RPBE": 0.789}, "resistance": {"r²SCAN": {"specific_resistance_fOhm_m2": 1.45, "conductance_per_fOhm_m2": 0.4587, "perfect_crystal's_ballistic_conductance_per_fOhm_m2": 1.37, "percent_of_channels_reflected": 66.5, "program's_estimate_of_the_k_sum's_error_in_the_conductance_percent": 1.4}, "PBEsol": {"specific_resistance_fOhm_m2": 1.39, "conductance_per_fOhm_m2": 0.4725, "perfect_crystal's_ballistic_conductance_per_fOhm_m2": 1.37, "percent_of_channels_reflected": 65.5, "program's_estimate_of_the_k_sum's_error_in_the_conductance_percent": 1.4}, "LAK": {"specific_resistance_fOhm_m2": 1.53, "conductance_per_fOhm_m2": 0.4422, "perfect_crystal's_ballistic_conductance_per_fOhm_m2": 1.36, "percent_of_channels_reflected": 67.6, "program's_estimate_of_the_k_sum's_error_in_the_conductance_percent": 1.4}}, "its_range_across_methods_as_percent_of_their_mean": 9.8, "resistivity_that_one_such_fault_across_a_line_every_10_nm_would_add_uOhm_cm": {"r²SCAN": 14.5, "PBEsol": 13.9, "LAK": 15.3}, "copper_by_the_same_methods": {"of": "the mean of six asymmetric high-angle grain boundaries", "specific_resistance_fOhm_m2": {"r²SCAN": 0.185, "PBEsol": 0.184, "LAK": 0.19}, "this_one's_over_that": {"r²SCAN": 7.8, "PBEsol": 7.6, "LAK": 8.1}}, "the_fault": {"about": "In r²SCAN, against the perfect crystal with as many atoms. An atom is disturbed if its dozen or so nearest neighbours lie, as a root mean square, over 0.26 Å from their places on either side, where one of the wrong element counts as missing.", "repeat's_area_A2": 33.3, "excess_volume_A3_per_A2": 0.12, "disturbed_atoms_per_nm2": 36.0, "thickness_of_their_layer_A": 4.2, "change_in_pairs_within_2.78_A_per_nm2": {"Al–Al": 9.0, "Al–Ru": -36.0, "Ru–Ru": 18.0}, "shortest_distances_A": {"Al–Al": {"here": 2.59, "in_the_bulk": 2.98}, "Al–Ru": {"here": 2.5, "in_the_bulk": 2.58}, "Ru–Ru": {"here": 2.48, "in_the_bulk": 2.98}}, "roomiest_hole's_distance_to_its_atoms_A": {"here": 1.77, "in_the_bulk": 1.67}}, "structure": {"repeat_in_the_plane_A": [[5.1668, 0.0, 0.0], [-1.7223, 6.4441, 0.0]], "lower_crystal": {"fills_the_heights_below_A": -0.399, "vectors_A": [[5.1668, 0.0, 0.0], [-1.7223, 6.4441, 0.0], [-1.7223, 2.3015, 0.7972]], "atoms_A": [["Ru", 3.445, -0.46, -2.392], ["Al", 2.583, 0.0, 0.0]]}, "atoms_between_A": [["Al", 2.583, 0.0, 0.0], ["Ru", 0.0, 0.0, 0.0], ["Ru", 3.443, 2.303, 0.796], ["Al", 0.86, 2.301, 0.802], ["Ru", 1.724, 4.604, 1.589], ["Al", -0.858, 4.603, 1.594], ["Ru", 1.728, 0.462, 2.393], ["Al", 4.313, 0.46, 2.394], ["Ru", 0.002, 2.763, 3.189], ["Al", 2.584, 2.765, 3.193], ["Ru", 3.455, 5.06, 3.976], ["Al", 0.867, 5.062, 3.99], ["Ru", 3.446, 0.922, 4.778], ["Al", 0.85, 0.929, 4.797], ["Al", -0.86, 3.215, 5.579], ["Ru", 1.725, 3.22, 5.592], ["Al", 2.586, 5.53, 6.318], ["Ru", -0.008, 5.534, 6.39], ["Al", 2.531, 1.381, 7.117], ["Ru", -0.053, 1.384, 7.332], ["Al", 0.79, 3.693, 7.883], ["Ru", 3.386, 3.668, 8.069], ["Al", -0.858, 5.899, 8.711], ["Ru", 1.733, 5.935, 8.764], ["Ru", 3.848, 1.761, 9.69], ["Al", 1.272, 1.797, 9.743], ["Ru", 2.195, 4.028, 10.384], ["Al", -0.376, 4.004, 10.57], ["Ru", 0.467, 6.312, 11.122], ["Al", 3.05, 6.315, 11.337], ["Ru", 0.422, 2.162, 12.063], ["Al", 2.995, 2.167, 12.135], ["Ru", 3.856, 4.476, 12.861], ["Al", 1.274, 4.482, 12.874], ["Al", 1.286, 0.323, 13.657], ["Ru", 3.857, 0.33, 13.675], ["Al", -0.453, 2.634, 14.463], ["Ru", 2.126, 2.636, 14.477], ["Al", 2.997, 4.931, 15.261], ["Ru", 0.412, 4.933, 15.264], ["Al", 2.99, 0.792, 16.059], ["Ru", 0.408, 0.79, 16.061], ["Al", 1.272, 3.093, 16.86], ["Ru", 3.856, 3.092, 16.865], ["Al", -0.446, 5.395, 17.652], ["Ru", 2.137, 5.393, 17.657], ["Al", 4.72, 1.252, 18.453], ["Ru", 2.136, 1.252, 18.453]], "upper_crystal": {"fills_the_heights_above_A": 18.852, "vectors_A": [[5.1668, 0.0, 0.0], [-1.7223, 6.4441, 0.0], [-1.7223, 2.3015, 0.7972]], "atoms_A": [["Ru", 0.414, 0.792, 16.062], ["Al", -0.447, 1.252, 18.453]]}}, "notes_on_the_results": {"doubts": ["Its two sides slid by a further 0.5 Å, so its vector is now about [0.61 -0.59 0.55] in the conventional cell's three vectors, and its values aren't those of the ideal antiphase boundary."]}, "run_times": ["r²SCAN relaxation of the bulk, in our DFT code (2 atoms): 8 s on 16 vCPUs (AMD EPYC).", "r²SCAN relaxation of the faulted cell, in our DFT code (92 atoms): 18 s on one H200.", "r²SCAN single points of the grains' perfect crystals, in our DFT code (2 atoms): 13 s on one H100.", "r²SCAN single point of the bicrystal, in our DFT code (92 atoms): 49 s on one H200.", "r²SCAN single points of the grains' perfect crystals, in our DFT code (2 atoms): 27 s on one H200.", "PBEsol relaxation of the bulk, in our DFT code (2 atoms): 6 s on 16 vCPUs (AMD EPYC).", "PBEsol single point of the bicrystal, in our DFT code (92 atoms): 33 s on one H200.", "PBEsol single points of the grains' perfect crystals, in our DFT code (2 atoms): 18 s on one H100.", "RPBE relaxation of the bulk, in our DFT code (2 atoms): 6 s on 16 vCPUs (AMD EPYC).", "RPBE single point of the bicrystal, in our DFT code (92 atoms): 36 s on one H100.", "RPBE single points of the grains' perfect crystals, in our DFT code (2 atoms): 15 s on one H200.", "r²SCAN transmission in our DFT code (124 atoms): 155 s on one H100.", "PBEsol transmission in our DFT code (124 atoms): 112 s on one H200.", "LAK transmission in our DFT code (124 atoms): 235 s on one H200."]}